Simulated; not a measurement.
{"material": "amorphous SiO₂/largely crystalline HfO₂ with an oxide layer of 50% Lu and 50% Sr", "family": "dipole layers between amorphous silica and largely crystalline hafnia", "design": {"dopant": "Sr", "codopant": "Lu", "share": 50}, "added_cations_1e14_per_cm2": {"Lu": 3.63, "Sr": 3.63}, "method": "Learned potentials made this structure. NEP89 quenched the two films, and PET-MAD relaxed them, and then, with every mass set to 25 u, melted the middle of the stack at 5000 K, held it at 3200 K for 4.5 ps, cooled it to 1400 K in 9 ps and then to 100 K, and relaxed it. r²SCAN at 500 eV (PAW, Γ point, dipole correction) then relaxed it for up to 12 steps, towards 0.12 eV/Å. Atoms tagged 0 stayed where the potentials put them, and those tagged 2 moved as one body. The undoped stacks' and crystalline oxides' values were calculated beforehand in the DFT code, with the same PAW files. A threshold shift is the vacuum step of a blank, which is the same stack with a layer of HfO₂, less this stack's.", "check_against_measurements": "This method missed its check: for six elements, differences between mean shifts were 0.32 V off, where 0.25 was allowed and predicting no change gives 0.44. That supports a large change's direction, and not its size. The other quantities are unchecked. No measured shift was compared for Lu. Measured with Sr alone, in other stacks: the most negative of five caps of unknown dose (Kirsch et al., Applied Physics Letters, 2008), whose shifts were 0.25 to 0.6 V in size (Sivasubramani et al., VLSI Symposium 2007).", "limits": "There is no silicon channel, gate metal or fixed charge, and the layer was put at the interface by hand. The potentials have no explicit long-range electrostatics. PET-MAD's energies favour large dipoles more than r²SCAN's do, so it probably exaggerates differences between layers. The slab's free faces can set its gap. The melt's height is fixed by an assumed volume for each oxide, which the added thickness mostly repeats.", "note": "This is one small glass. Its step scatters from glass to glass by 0.6 to 1.2 V, depending on the layer, so only the mean of many is a prediction. A state's shares are as the DFT code divides it among the atoms, and another division would give other shares.", "zero_of_the_shifts": "The blank only adds HfO₂ to HfO₂, which should shift nothing, yet its vacuum step lies 0.26 ± 0.05 V from that of the stack with no layer, for an unknown cause. So the zero of these shifts is unsure by about that much, and those from the blank were mostly more negative than the measured ones.", "threshold_shift_of_all_cells_V": {"mean": -0.801, "standard_error": 0.08, "cells": 128, "mean_from_the_stack_with_no_layer": -0.537}, "r2SCAN": {"vacuum_step_hafnia_less_silica_eV": 0.35, "slab_gap_eV": 3.773, "highest_filled_state_shares": {"Si": 0.0, "O": 0.95, "Hf": 0.04, "Sr": 0.0, "Lu": 0.0}, "lowest_empty_state_shares": {"Si": 0.16, "O": 0.7, "Hf": 0.04, "Sr": 0.09, "Lu": 0.01}, "threshold_shift_V": -2.654, "largest_force_left_eV_per_angstrom": 0.106, "dopants": {"Lu": {"effective_coordination_number": 5.79, "oxygen_bond_angstrom": 2.261, "share_of_its_oxygens_on_Si": 0.35, "share_of_its_oxygens_on_Hf": 0.7}, "Sr": {"effective_coordination_number": 4.77, "oxygen_bond_angstrom": 2.494, "share_of_its_oxygens_on_Si": 0.78, "share_of_its_oxygens_on_Hf": 0.28}}, "Si_O_Si_bridges": 40, "oxygens_on_one_Si": 16, "O_O_bonds": 0}, "structure_from_the_learned_potentials": {"cell_angstrom": [10.5, 10.5, 29.0], "elements": "Si O Si Si Si O O Si O O Si O O O O O Si O Si O O O O Si O Si Si O O O O Si O O O Si Si Si O O O Si Si Si Si O Si O O O O O O Si O O Si O O O O O O O O O Si O O Si O O Hf Hf O O O O Hf O Hf O O O O O O O Hf O O O O Hf Hf O O O Hf Hf O O Hf Hf O O O Hf O O O O O O O Hf Hf O Hf O O O O O O O O Hf O Hf O Hf Hf O O Hf O Hf O Hf O Hf Hf O Sr Sr Lu O O Sr O Lu Lu Lu O O O O Sr O O O", "tags": "000101000001100001110101011000110100001110110110101011000011010011101011212221211122111211212222122122212211221122212211112211121211211221221111111111111111111111", "positions_angstrom": [[4.517, 4.554, 6.188], [3.075, 4.313, 6.881], [4.161, 9.939, 6.205], [5.897, 5.458, 13.801], [8.043, 7.101, 6.27], [4.406, 0.534, 10.226], [4.951, 3.144, 5.531], [3.866, 0.668, 8.686], [1.1, 3.578, 8.548], [8.564, 9.489, 8.636], [5.426, 1.963, 6.548], [0.074, 9.671, 10.364], [1.407, 0.292, 12.304], [9.339, 2.092, 8.276], [1.422, 2.11, 6.44], [8.844, 5.83, 5.674], [1.598, 0.598, 7.021], [5.736, 5.482, 12.192], [4.522, 0.723, 11.904], [3.586, 5.489, 10.547], [9.036, 8.365, 6.332], [1.18, 2.84, 11.638], [6.899, 2.22, 7.114], [7.62, 7.403, 14.962], [2.257, 0.732, 8.5], [4.945, 6.127, 10.941], [9.621, 8.556, 9.614], [7.51, 6.721, 7.768], [4.508, 1.939, 7.902], [8.569, 0.456, 6.379], [8.663, 7.972, 10.866], [8.923, 8.371, 12.47], [5.689, 4.797, 7.294], [6.034, 7.232, 17.402], [2.621, 10.382, 5.985], [6.006, 6.187, 8.067], [9.541, 4.578, 6.389], [8.461, 1.982, 6.895], [0.508, 5.388, 11.957], [5.969, 6.204, 9.664], [10.445, 7.501, 8.838], [9.264, 9.726, 7.169], [10.443, 3.906, 11.838], [1.852, 8.636, 16.319], [1.624, 3.633, 6.995], [2.242, 8.413, 11.385], [0.976, 9.397, 11.673], [5.227, 0.574, 5.733], [4.55, 5.024, 14.593], [0.638, 4.596, 6.13], [9.659, 3.711, 10.415], [5.017, 7.252, 7.346], [8.019, 9.665, 12.612], [3.604, 8.29, 12.36], [9.304, 4.631, 8.023], [4.519, 5.859, 5.197], [5.155, 7.275, 5.72], [0.322, 10.137, 7.214], [7.236, 4.685, 14.156], [4.039, 9.84, 12.595], [6.736, 7.377, 5.336], [8.156, 6.364, 16.049], [4.384, 8.617, 5.298], [4.37, 9.854, 7.844], [8.584, 7.248, 13.595], [9.322, 1.388, 14.944], [1.86, 1.801, 12.632], [8.979, 3.137, 5.873], [3.366, 7.453, 13.659], [10.008, 3.449, 8.908], [3.501, 1.893, 12.386], [9.473, 3.489, 13.014], [3.593, 2.944, 22.283], [1.71, 9.274, 19.682], [8.836, 1.533, 21.798], [3.595, 1.572, 23.758], [1.846, 4.062, 21.981], [2.894, 0.401, 19.087], [0.094, 2.948, 22.278], [3.533, 2.995, 20.163], [5.863, 0.779, 19.962], [8.152, 3.626, 16.992], [5.342, 1.534, 21.797], [3.591, 6.832, 23.728], [2.099, 3.738, 18.207], [0.179, 8.039, 20.209], [8.073, 0.926, 17.766], [1.848, 9.319, 21.969], [5.127, 7.282, 19.314], [0.322, 1.884, 17.618], [7.094, 4.393, 23.802], [7.167, 2.377, 20.038], [3.59, 4.39, 23.803], [0.097, 8.202, 22.249], [5.342, 5.54, 23.367], [8.842, 4.059, 21.986], [5.79, 0.37, 16.195], [3.6, 9.628, 23.787], [8.846, 0.278, 23.375], [8.676, 3.41, 14.82], [5.342, 4.06, 21.991], [0.096, 4.392, 23.796], [7.096, 8.199, 22.254], [4.127, 4.242, 18.581], [0.093, 6.832, 23.721], [5.339, 6.787, 21.775], [10.424, 2.897, 20.035], [7.124, 5.38, 17.582], [5.351, 9.317, 21.972], [1.846, 6.792, 21.771], [1.0, 9.751, 15.502], [3.484, 8.225, 20.136], [7.091, 1.574, 23.759], [0.098, 9.63, 23.787], [0.096, 1.573, 23.748], [8.94, 7.265, 19.599], [3.598, 8.2, 22.251], [7.091, 6.832, 23.73], [6.688, 2.158, 17.032], [1.465, 8.782, 17.857], [5.842, 5.303, 19.264], [7.024, 7.752, 20.058], [8.838, 6.788, 21.772], [7.1, 9.629, 23.793], [2.821, 1.329, 16.362], [3.739, 6.132, 18.069], [7.553, 10.327, 19.981], [1.845, 5.54, 23.36], [5.118, 1.749, 18.313], [7.091, 2.946, 22.284], [0.334, 0.313, 19.831], [4.069, 0.134, 17.329], [8.843, 5.54, 23.362], [8.883, 5.502, 18.661], [8.957, 8.412, 18.093], [5.349, 0.278, 23.376], [1.85, 1.536, 21.796], [9.002, 1.215, 19.639], [8.846, 9.317, 21.97], [1.849, 0.278, 23.373], [6.834, 2.304, 15.024], [1.74, 2.077, 19.452], [0.76, 1.21, 15.766], [5.316, 9.567, 18.716], [1.494, 6.062, 9.892], [6.6, 9.441, 10.578], [7.369, 0.348, 14.306], [0.027, 8.552, 12.703], [6.024, 0.915, 12.36], [4.179, 2.679, 14.788], [4.806, 7.763, 11.336], [4.065, 6.865, 15.787], [7.223, 9.313, 17.594], [10.401, 4.028, 17.743], [10.368, 4.176, 15.65], [7.599, 8.961, 15.397], [5.508, 3.978, 17.058], [6.096, 7.012, 14.439], [0.428, 6.198, 14.219], [1.84, 7.093, 15.865], [1.663, 2.166, 14.169], [3.503, 8.957, 16.286]]}, "structure_after_r2SCAN": {"cell_angstrom": [10.5, 10.5, 29.0], "elements": "Si O Si Si Si O O Si O O Si O O O O O Si O Si O O O O Si O Si Si O O O O Si O O O Si Si Si O O O Si Si Si Si O Si O O O O O O Si O O Si O O O O O O O O O Si O O Si O O Hf Hf O O O O Hf O Hf O O O O O O O Hf O O O O Hf Hf O O O Hf Hf O O Hf Hf O O O Hf O O O O O O O Hf Hf O Hf O O O O O O O O Hf O Hf O Hf Hf O O Hf O Hf O Hf O Hf Hf O Sr Sr Lu O O Sr O Lu Lu Lu O O O O Sr O O O", "tags": "000101000001100001110101011000110100001110110110101011000011010011101011212221211122111211212222122122212211221122212211112211121211211221221111111111111111111111", "positions_angstrom": [[4.517, 4.554, 6.188], [3.075, 4.313, 6.881], [4.161, 9.939, 6.205], [5.759, 5.476, 13.752], [8.043, 7.101, 6.27], [4.388, 0.554, 10.219], [4.951, 3.144, 5.531], [3.866, 0.668, 8.686], [1.1, 3.578, 8.548], [8.564, 9.489, 8.636], [5.426, 1.963, 6.548], [0.041, 9.658, 10.337], [1.353, 0.316, 12.259], [9.339, 2.092, 8.276], [1.422, 2.11, 6.44], [8.844, 5.83, 5.674], [1.598, 0.598, 7.021], [5.593, 5.468, 12.143], [4.46, 0.756, 11.902], [3.56, 5.505, 10.352], [9.036, 8.365, 6.332], [1.101, 2.863, 11.595], [6.899, 2.22, 7.114], [7.474, 7.422, 14.934], [2.257, 0.732, 8.5], [4.878, 6.146, 10.874], [9.575, 8.54, 9.622], [7.51, 6.721, 7.768], [4.508, 1.939, 7.902], [8.569, 0.456, 6.379], [8.61, 7.998, 10.877], [8.866, 8.411, 12.481], [5.689, 4.797, 7.294], [5.795, 7.244, 17.298], [2.621, 10.382, 5.985], [6.006, 6.187, 8.067], [9.541, 4.578, 6.389], [8.461, 1.982, 6.895], [0.428, 5.4, 11.973], [5.978, 6.23, 9.657], [10.368, 7.476, 8.823], [9.264, 9.726, 7.169], [10.357, 3.92, 11.84], [1.642, 8.652, 16.258], [1.624, 3.633, 6.995], [2.188, 8.432, 11.35], [0.924, 9.41, 11.662], [5.227, 0.574, 5.733], [4.415, 5.056, 14.549], [0.638, 4.596, 6.13], [9.602, 3.726, 10.396], [5.017, 7.252, 7.346], [7.964, 9.71, 12.613], [3.549, 8.308, 12.323], [9.304, 4.631, 8.023], [4.519, 5.859, 5.197], [5.155, 7.275, 5.72], [0.322, 10.137, 7.214], [7.097, 4.691, 14.087], [3.985, 9.859, 12.554], [6.736, 7.377, 5.336], [7.98, 6.35, 16.0], [4.384, 8.617, 5.298], [4.37, 9.854, 7.844], [8.487, 7.292, 13.592], [9.151, 1.402, 14.883], [1.776, 1.831, 12.603], [8.979, 3.137, 5.873], [3.321, 7.481, 13.619], [10.008, 3.449, 8.908], [3.422, 1.914, 12.369], [9.372, 3.52, 13.004], [3.337, 2.98, 22.219], [1.457, 9.263, 19.609], [8.581, 1.569, 21.734], [3.34, 1.607, 23.694], [1.59, 4.097, 21.917], [2.633, 0.398, 18.998], [-0.161, 2.983, 22.214], [3.31, 2.99, 20.1], [5.612, 0.798, 19.921], [7.946, 3.636, 16.951], [5.086, 1.569, 21.733], [3.335, 6.867, 23.664], [1.874, 3.761, 18.177], [-0.079, 8.063, 20.142], [7.854, 0.916, 17.725], [1.592, 9.354, 21.905], [4.868, 7.314, 19.24], [0.126, 1.889, 17.566], [6.838, 4.428, 23.738], [6.911, 2.389, 19.947], [3.334, 4.425, 23.739], [-0.159, 8.237, 22.185], [5.086, 5.575, 23.303], [8.586, 4.094, 21.922], [5.581, 0.394, 16.146], [3.344, 9.663, 23.723], [8.591, 0.313, 23.311], [8.499, 3.403, 14.8], [5.086, 4.095, 21.927], [-0.16, 4.428, 23.732], [6.841, 8.234, 22.19], [3.897, 4.242, 18.526], [-0.163, 6.867, 23.657], [5.083, 6.822, 21.711], [10.169, 2.916, 19.954], [6.893, 5.394, 17.531], [5.095, 9.352, 21.908], [1.59, 6.827, 21.707], [0.814, 9.797, 15.453], [3.232, 8.242, 20.068], [6.835, 1.609, 23.695], [-0.158, 9.665, 23.723], [-0.16, 1.608, 23.684], [8.691, 7.265, 19.557], [3.342, 8.235, 22.187], [6.835, 6.868, 23.666], [6.489, 2.166, 17.013], [1.204, 8.737, 17.787], [5.596, 5.332, 19.197], [6.771, 7.78, 19.95], [8.582, 6.824, 21.708], [6.844, 9.664, 23.729], [2.625, 1.367, 16.309], [3.509, 6.142, 17.987], [7.299, 10.337, 19.943], [1.589, 5.575, 23.296], [4.88, 1.76, 18.257], [6.835, 2.981, 22.22], [0.095, 0.325, 19.783], [3.857, 0.157, 17.281], [8.588, 5.575, 23.298], [8.618, 5.501, 18.639], [8.722, 8.351, 18.005], [5.093, 0.313, 23.312], [1.594, 1.571, 21.732], [8.766, 1.214, 19.614], [8.59, 9.352, 21.906], [1.593, 0.313, 23.309], [6.66, 2.324, 14.996], [1.508, 2.07, 19.415], [0.597, 1.257, 15.732], [5.066, 9.577, 18.664], [1.42, 6.094, 9.946], [6.561, 9.491, 10.624], [7.221, 0.365, 14.319], [-0.029, 8.579, 12.694], [5.962, 0.933, 12.354], [4.03, 2.728, 14.81], [4.733, 7.776, 11.28], [3.906, 6.888, 15.767], [7.008, 9.32, 17.594], [10.161, 4.032, 17.77], [10.189, 4.135, 15.652], [7.432, 8.97, 15.387], [5.301, 3.98, 17.008], [5.98, 7.036, 14.347], [0.196, 6.106, 14.27], [1.665, 7.125, 15.753], [1.527, 2.213, 14.121], [3.286, 8.979, 16.254]]}, "run_times": ["melt and quench of 2 cells with the learned potential PET-MAD, 64 runs (162 atoms): 1,963 to 6,374 s each on 4 vCPUs (AMD EPYC, Intel Xeon).", "r²SCAN relaxation, 128 runs (162 atoms): 132 to 959 s each on 16 vCPUs (AMD EPYC, Intel Xeon).", "HSE06 single point, 4 runs (162 atoms): 443 to 1,154 s each on 16 vCPUs (AMD EPYC, Intel Xeon)."]}